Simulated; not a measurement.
{"formula": "Ca6SnO8", "space_group": "Fm-3m", "property": "effective masses", "method": {"name": "r²SCAN without spin–orbit coupling or phonons, as the bare bands' conductivity masses, averaged over each edge's carriers at 300 K", "program": "The DFT code and BoltzTraP2 26.3.1", "known_error": "In our tests against HSE06 with spin–orbit coupling, r²SCAN's mean masses were 8% off for the electrons of 12 semiconductors and 13% off for the holes of nine, which were mostly too light."}, "notes": ["The distance to the next band is the least at one k-point, among the states within 0.1 eV of the edge.", "The remaining notes are on the crystal's structure and ground state.", "The gap in r²SCAN is typically 20 to 30% too narrow, by our tests."], "values": {"electron_mass_mₑ": 0.43, "electron_density_of_states_mass_mₑ": 0.42, "effective_density_of_conduction_states_at_300_K_per_cm3": 6.8e+18, "conduction_bottom_at": "Γ", "distance_to_the_next_conduction_band_eV": 1.17, "hole_mass_mₑ": 2.8, "hole_density_of_states_mass_mₑ": 5.9, "effective_density_of_valence_states_at_300_K_per_cm3": 3.6e+20, "valence_top_at": "Γ", "distance_to_the_next_valence_band_eV": 0.0}, "structure": {"cell": {"a": 9.522}, "sites": [["Ca", "24d", 0, 0.25, 0.25], ["Sn", "4a", 0, 0, 0], ["O", "8c", 0.25, 0.25, 0.25], ["O", "24e", 0.2208, 0, 0]], "relaxed_in": "r²SCAN", "starting_structure": "a calculated one, made by putting other elements into a structure from the Materials Project or the Crystallography Open Database and relaxing it with the learned potential PET-OMat"}, "ground_state": {"method": "r²SCAN", "program": "dft", "energy_above_hull_meV_per_atom": 14, "magnetic_order": "none"}, "notes_on_the_results": {"notes": ["Three bands meet at the valence top."]}, "run_times": {"this_property": ["r²SCAN single point with band energies, 2 runs (15 atoms, 4×4×4 k-mesh): 4 s (bands at 16 k-points) and 5 s (bands at 10 k-points) on 4 vCPUs (AMD EPYC).", "r²SCAN single point with band energies, 4 runs (15 atoms, 4×4×4 k-mesh): from 4 s (bands at 84 k-points) to 13 s (bands at 320 k-points) on 16 vCPUs (AMD EPYC), summing to 42 s.", "BoltzTraP2, band interpolation and Boltzmann transport (15 atoms, 9 bands, 207 irreducible k-points): 9 s on 4 vCPUs (AMD EPYC).", "Together these used 12 vCPU-minutes."]}}